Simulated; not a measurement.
{"series": "Selective deposition: each precursor, with no inhibitor, on two surfaces. The first is θ-TaN(0001), with a full layer of NH in the places of the next N, and the second is amorphous SiO₂ with 4.1 OH per nm²", "what_changes": "the precursor", "about": "These values are gathered from the members' own records, and the series may have further members that aren't given here. A pair of members is compared in the methods that have both. The methods disagree on it if two put it in opposite orders, each by more than any stated margin, and it's otherwise too close to tell if one is within that margin. Signs are counted likewise. A percentage is null where the mean size is within the margin. Agreement between methods doesn't show that they're right.", "quantities": [{"quantity": "log₁₀ of the precursor's uptake on the first surface over that on the second, at 250 °C", "methods_and_checks": ["Plane-wave PAW DFT, on periodic slabs. Learned potentials quenched any glass and proposed the poses and paths, and r²SCAN+rVV10 refined the lowest, so it gives the structures, bond lengths and charges. The other functionals' energies are single points on those structures, with hybrids only where the slab has a gap. A lower pose or path may exist, and only a few sorts of first reaction were searched. Rates are by transition-state theory, with the precursor at 10 Pa, and some vibrations only estimated. They can't exceed the collisions, so methods that reach that limit agree whatever their barriers. The precursor's uptake is how often an empty site gains it for at least a second. Where the bound molecule stays that long, every collision is assumed to count, less any that a calculated saddle before that state turns back. Otherwise it's the collisions times the chance of its likeliest reaction that leaves its central atom there. It has a range where a product can fall back or carry that atom off, or where the whole molecule, if it ignored its neighbours, would fill most sites but leaves within a second, as the further step that uses that state up takes a second or no time. Where r²SCAN+rVV10 has a by-product leave within that second, its calculated exit is the further step, and gives no range. A method that gives a member such a range has no value for it, so the tallies leave it out, and can overstate the agreement. An H that splits off on a metal is assumed not to return. rev-vdW-DF2 and optB88-vdW are close kin, so their agreement shows little. A star marks what is bound to the surface, and ·H a molecule or ligand that has taken up a hydrogen. This method's transition states missed our check against measurements: r²SCAN+rVV10 put 18 of 19, mostly of small molecules on silicon and metals, lower against the gas than experiments do, and was off by 0.38 eV on average (76% of their mean size, or 3.7 decades in a rate at 250 °C), and rev-vdW-DF2 by 0.30 eV (59%). A second check judged r²SCAN+rVV10's mean errors by pass marks that we fixed beforehand. Its measurements are mostly of small molecules, and its desorptions mostly of weakly bound ones, near 200 K. The 55 free-energy barriers to desorption from metals were 22% off, mostly too high, which passes, but is no better than guessing one value for all (rev-vdW-DF2 was 30% off, mostly too low, and misses). Without Au and Ag r²SCAN+rVV10's error is 32%, which would miss. The 31 on bare oxides and graphite were 18% off, which passes (rev-vdW-DF2 was 29% off, and misses). The 20 prefactors of desorption were 1.5 decades off, mostly too high, which only just passes, but is no better than guessing one value for all. The 16 free-energy barriers to a first reaction on metals were 26% off, mostly too low, which misses (rev-vdW-DF2 was 26% off, mostly too low, and misses). The 14 free-energy barriers to a layer's decomposition on metals were 51% off, mostly too high, which misses, and is no better than guessing one value for all (rev-vdW-DF2 was 50% off, and misses). The worst was four times too high, in a perfect layer that left its fragments no free site, and 3 more layers gave no value. The 10 chances that a precursor reacts at a collision were 4.2 decades off, too high in 8, which misses, and is no better than guessing one value for all (rev-vdW-DF2 was 4.0 decades off, too high in 8, and misses). About half of those references are our estimates from the dose that saturates a face, whereas the calculation is for its best site. The 12 chances that H₂ or CH₄ reacts at a collision with a metal were 1.6 decades off, too high in 12, which passes (rev-vdW-DF2 was 1.0 decades off, too high in 10, and passes). The 43 full layers' densities were 27% off, which misses. On metals the outcome was right for 42 of 43 molecules that react on heating, and 18 of 27 that leave whole, which misses. Another 5 of its slowest cases hadn't ended. No rate was checked for a precursor of Mo, Ru or Hf, on a native oxide, or for any precursor on a layer. Such calculations failed our test of whether they predict a measured selectivity. A kinetic rule, which we fixed beforehand, turned their energies into a call of growth on one surface, on the other, or with no selectivity. It was right for 22 of 50 published cases (44%), where always saying “no selectivity” is right for 25. Of the 25 selective cases it got 6 and had 3 backwards, and it called 9 of the other 25 selective. Where all the functionals agreed it was right for 19 of 38. On 24 further cases it got 11, as does that same guess. This tests the slabs, the energies and that rule together, and says nothing of any one energy's accuracy. The simpler comparisons of rates that are given here weren't tested themselves, and neither they nor the methods' agreement should be read as a forecast of whether or where a film grows. Each surface is one small, ideal patch, which is taken to stay as it is. A rate is that of the most reactive site that was found, however scarce, so a face with few such sites can seem as reactive as one with many. Steps, grain boundaries, dirt, later reactions, the precursor's decomposition in the gas and the growth of nuclei are left out, so a ratio of first steps' rates isn't a film's selectivity."], "members": [{"member": "HfCl₄ [hafnium tetrachloride]", "note": "By r²SCAN+rVV10, on NH-covered TaN the precursor is taken up by reacting (N–H* + HfCl₄ → N–HfCl₃* + HCl), at about 10^4 s⁻¹. On SiO₂ the precursor is taken up by reacting (O–H* + HfCl₄ → O–HfCl₃* + HCl), at about 10^4 s⁻¹. Its calculated uptake is within tenfold on the two by all 3 methods. It's over 1 s⁻¹ on both by all 3 methods. Its binding on NH-covered TaN has these doubts. The single point of the bound molecule, whose energy is the one used, lies 0.06 eV below the run that made its structure, so the two are probably in different electronic states. Its reaction on NH-covered TaN has these doubts. ", "r²SCAN+rVV10": 0.0, "rev-vdW-DF2": 0.4, "optB88-vdW": 0.0}, {"member": "Mo(CO)₆ [hexacarbonylmolybdenum]", "note": "By r²SCAN+rVV10, on NH-covered TaN the precursor soon desorbs, and has no reaction, as far as our few DFT runs show, that leaves its central atom there. On SiO₂ the precursor is taken up by reacting (Mo(CO)₆ → Mo(CO)₅* + CO), at about 10^-5 s⁻¹."}, {"member": "MoCl₅ [molybdenum pentachloride]", "note": "By r²SCAN+rVV10, on NH-covered TaN the precursor binds by 2.1 eV and stays, and is assumed to be taken up at every collision, which is an upper limit, as any barrier on its way in is left out. On NH-covered TaN it has no bond, and is held only as an ion (-0.8 e), so that binding probably weakens as more arrive, and no hybrid checked it. On SiO₂ the precursor is taken up by reacting (O–H* + MoCl₅ → O–MoCl₄* + HCl), at about 10^3 s⁻¹. Its calculated uptake is at least tenfold faster on NH-covered TaN by r²SCAN+rVV10, but left undecided between the two by rev-vdW-DF2 and optB88-vdW. It's over 1 s⁻¹ on both by r²SCAN+rVV10 and optB88-vdW. Its binding on NH-covered TaN has these doubts. In r²SCAN+rVV10 the sizes of the face's moments grow by 2 μB in all under the bound molecule, and the binding includes that change. The bound molecule is an ion, with a Bader charge of -0.8 e and no bond to the face. Its periodic images repel it, so a lone one would bind more strongly. Its reaction on SiO₂ has these doubts. Another proposed path, which might be lower, came to nothing in DFT.", "r²SCAN+rVV10": 1.0}, {"member": "MoOCl₄ [tetrachlorooxomolybdenum]", "note": "By r²SCAN+rVV10, on NH-covered TaN the precursor binds by 2.5 eV and stays, and is assumed to be taken up at every collision, which is an upper limit, as any barrier on its way in is left out. On NH-covered TaN it has no bond, and is held only as an ion (-0.8 e), so that binding probably weakens as more arrive, and no hybrid checked it. On SiO₂ the precursor is taken up by reacting (O–H* + MoOCl₄ → O–MoOCl₃* + HCl), at about 10^1 s⁻¹. On SiO₂ that reaction may have an easier way than the one that is given, so the rate may be too low. Its calculated uptake is at least tenfold faster on NH-covered TaN by all 3 methods. It's over 1 s⁻¹ on both by all 3 methods. Its binding on NH-covered TaN has these doubts. The bound molecule is an ion, with a Bader charge of -0.8 e and no bond to the face. Its periodic images repel it, so a lone one would bind more strongly. Its reaction on SiO₂ has these doubts. Its top is that of an earlier step, on the one way that DFT traced back from its path's start, and another way might be lower.", "r²SCAN+rVV10": 2.7, "rev-vdW-DF2": 3.6, "optB88-vdW": 2.4}, {"member": "RuO₄ [ruthenium tetroxide]", "note": "By r²SCAN+rVV10, on NH-covered TaN the precursor binds by 3.2 eV and stays, and is assumed to be taken up at every collision, which is an upper limit, as any barrier on its way in is left out. On NH-covered TaN the face has to rearrange to reach its bound state. On SiO₂ the precursor is taken up by reacting (O–H* + RuO₄ → O–RuO₃(OH)*), at under 10^-10 s⁻¹, or at about 10^-6 s⁻¹ if that product, which can fall back, is used up at once. Its calculated uptake is at least tenfold faster on NH-covered TaN by all 3 methods. Its binding on NH-covered TaN has these doubts. The face has rearranged under the bound molecule, in that 3 of its Ta–N bonds parted. The binding includes that, and no barrier to it was searched for."}], "agreement": {"margin": 1.0, "all methods": {"on_each_member's_sign": {"agree": 1, "disagree": 0, "too_close_to_tell": 1}, "on_each_pair's_order": {"agree": 1, "disagree": 0}}, "rev-vdW-DF2 against r²SCAN+rVV10": {"on_each_member's_sign": {"agree": 1, "disagree": 0, "too_close_to_tell": 1}, "on_each_pair's_order": {"agree": 1, "disagree": 0}, "mean_difference": 0.65, "mean_absolute_difference_as_percent_of_the_mean_size": 48.1, "mean_absolute_difference_in_changes_between_members_as_percent_of_their_mean_size": 18.5}, "optB88-vdW against r²SCAN+rVV10": {"on_each_member's_sign": {"agree": 1, "disagree": 0, "too_close_to_tell": 1}, "on_each_pair's_order": {"agree": 1, "disagree": 0}, "mean_difference": -0.15, "mean_absolute_difference_as_percent_of_the_mean_size": 11.1, "mean_absolute_difference_in_changes_between_members_as_percent_of_their_mean_size": 11.1}}}, {"quantity": "the precursor's binding energy on the first clean surface less that on the second, in eV, which is negative where the first binds it more strongly", "methods_and_checks": ["Plane-wave PAW DFT, on periodic slabs. Learned potentials quenched any glass and proposed the poses and paths, and r²SCAN+rVV10 refined the lowest, so it gives the structures, bond lengths and charges. The other functionals' energies are single points on those structures, with hybrids only where the slab has a gap. A lower pose or path may exist, and only a few sorts of first reaction were searched. This method's transition states missed our check against measurements: r²SCAN+rVV10 put 18 of 19, mostly of small molecules on silicon and metals, lower against the gas than experiments do, and was off by 0.38 eV on average (76% of their mean size, or 3.7 decades in a rate at 250 °C), and rev-vdW-DF2 by 0.30 eV (59%). A second check judged r²SCAN+rVV10's mean errors by pass marks that we fixed beforehand. Its measurements are mostly of small molecules, and its desorptions mostly of weakly bound ones, near 200 K. The 55 free-energy barriers to desorption from metals were 22% off, mostly too high, which passes, but is no better than guessing one value for all (rev-vdW-DF2 was 30% off, mostly too low, and misses). Without Au and Ag r²SCAN+rVV10's error is 32%, which would miss. The 31 on bare oxides and graphite were 18% off, which passes (rev-vdW-DF2 was 29% off, and misses). The 20 prefactors of desorption were 1.5 decades off, mostly too high, which only just passes, but is no better than guessing one value for all. The 16 free-energy barriers to a first reaction on metals were 26% off, mostly too low, which misses (rev-vdW-DF2 was 26% off, mostly too low, and misses). The 14 free-energy barriers to a layer's decomposition on metals were 51% off, mostly too high, which misses, and is no better than guessing one value for all (rev-vdW-DF2 was 50% off, and misses). The worst was four times too high, in a perfect layer that left its fragments no free site, and 3 more layers gave no value. The 10 chances that a precursor reacts at a collision were 4.2 decades off, too high in 8, which misses, and is no better than guessing one value for all (rev-vdW-DF2 was 4.0 decades off, too high in 8, and misses). About half of those references are our estimates from the dose that saturates a face, whereas the calculation is for its best site. The 12 chances that H₂ or CH₄ reacts at a collision with a metal were 1.6 decades off, too high in 12, which passes (rev-vdW-DF2 was 1.0 decades off, too high in 10, and passes). The 43 full layers' densities were 27% off, which misses. On metals the outcome was right for 42 of 43 molecules that react on heating, and 18 of 27 that leave whole, which misses. Another 5 of its slowest cases hadn't ended. No rate was checked for a precursor of Mo, Ru or Hf, on a native oxide, or for any precursor on a layer. These are calculated steps on ideal slabs, and no forecast of whether or where a film grows, even where the methods agree. A rule that we built on such steps called 22 of 50 published cases of selective deposition rightly (44%), where always saying “no selectivity” gets 25."], "members": [{"member": "HfCl₄ [hafnium tetrachloride]", "note": "Its binding on NH-covered TaN has these doubts. The single point of the bound molecule, whose energy is the one used, lies 0.06 eV below the run that made its structure, so the two are probably in different electronic states.", "r²SCAN+rVV10": -0.2, "rev-vdW-DF2": -0.11, "optB88-vdW": 0.02}, {"member": "Mo(CO)₆ [hexacarbonylmolybdenum]", "r²SCAN+rVV10": 0.29, "rev-vdW-DF2": 0.28, "optB88-vdW": 0.43}, {"member": "MoCl₅ [molybdenum pentachloride]", "note": "Its binding on NH-covered TaN has these doubts. In r²SCAN+rVV10 the sizes of the face's moments grow by 2 μB in all under the bound molecule, and the binding includes that change. The bound molecule is an ion, with a Bader charge of -0.8 e and no bond to the face. Its periodic images repel it, so a lone one would bind more strongly.", "r²SCAN+rVV10": -1.07, "rev-vdW-DF2": -0.58, "optB88-vdW": -0.51}, {"member": "MoOCl₄ [tetrachlorooxomolybdenum]", "note": "Its binding on NH-covered TaN has these doubts. The bound molecule is an ion, with a Bader charge of -0.8 e and no bond to the face. Its periodic images repel it, so a lone one would bind more strongly.", "r²SCAN+rVV10": -1.59, "rev-vdW-DF2": -1.12, "optB88-vdW": -1.16}, {"member": "RuO₄ [ruthenium tetroxide]", "note": "Its binding on NH-covered TaN has these doubts. The face has rearranged under the bound molecule, in that 3 of its Ta–N bonds parted. The binding includes that, and no barrier to it was searched for.", "r²SCAN+rVV10": -2.58, "rev-vdW-DF2": -1.79, "optB88-vdW": -2.03}], "agreement": {"margin": 0.05, "all methods": {"on_each_member's_sign": {"agree": 4, "disagree": 0, "too_close_to_tell": 1}, "on_each_pair's_order": {"agree": 10, "disagree": 0}}, "rev-vdW-DF2 against r²SCAN+rVV10": {"on_each_member's_sign": {"agree": 5, "disagree": 0}, "on_each_pair's_order": {"agree": 10, "disagree": 0}, "mean_difference": 0.366, "mean_absolute_difference_as_percent_of_the_mean_size": 32.3, "mean_absolute_difference_in_changes_between_members_as_percent_of_their_mean_size": 28.1}, "optB88-vdW against r²SCAN+rVV10": {"on_each_member's_sign": {"agree": 4, "disagree": 0, "too_close_to_tell": 1}, "on_each_pair's_order": {"agree": 10, "disagree": 0}, "mean_difference": 0.38, "mean_absolute_difference_as_percent_of_the_mean_size": 33.2, "mean_absolute_difference_in_changes_between_members_as_percent_of_their_mean_size": 16.4}}}]}